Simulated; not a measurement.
{"formula": "La5Cu2Sb", "space_group": "I4/mcm", "property": "relaxed structure and formation energy", "method": {"name": "r²SCAN", "program": "dft", "known_error": "On alloys and other crystals with few anions or none in our tests, it missed measured formation enthalpies by 0.05 eV per atom and volumes by 1.5% on average. Its competing phases and elements may have used any of our builds. Put on one zero, their energies agreed within 0.13 meV per atom in nine of ten, but about one magnetic run in fifty ended in another state."}, "notes": ["A learned potential took the relaxation's first steps, and DFT finished it. No distortion of lower symmetry was looked for, except any that an order of spins or orbitals brings, so the crystal may be unstable against one.", "The values with spin–orbit coupling rest on a further run, with no atom moved and the spins started along c. All the others leave it out.", "The hull is built from a list of measured and predicted phases of these elements, in the same method. Most of those were relaxed by a learned potential and then loosely by DFT, which in a few left the potential's cell as it was.", "In our tests the cohesive energies of 22 transition metals missed by 0.4 eV per atom on average, and a compound carries its elements' errors in proportion.", "The states at the Fermi level are averaged over about 0.1 eV.", "A label such as La1 counts that element's sites, in the structure's order.", "The formation energy is relative to double hcp La, fcc Cu and rhombohedral Sb.", "Our list of phases has no other structure of this formula, so none was compared."], "caution": "Some of these results are doubtful; see the notes after them.", "values": {"formation_energy_eV_per_atom": -0.446, "energy_above_hull_meV_per_atom": 44, "cohesive_energy_eV_per_atom": 4.19, "band_gap_eV": 0.0, "states_at_fermi_level_per_eV_per_atom": 0.96, "unenhanced_sommerfeld_coefficient_mJ_per_K2_per_mol_of_atoms": 2.26, "density_g_per_cm3": 6.66, "volume_Å3_per_atom": 29.39, "magnetic_order": "ferromagnetic", "kind_of_order_is_decided_in_this_method": false, "net_moment_μB_per_formula_unit": 0.38, "formation_energy_with_spin_orbit_eV_per_atom": -0.447, "band_gap_with_spin_orbit_eV": 0.0, "dimensions_of_bonding": 3, "is_polar": false, "nearest_neighbours_Å": {"La–Cu": 3.07, "La–Sb": 3.33}, "neighbours": {"La1": "4 Cu at 3.27 Å, 2 Sb at 3.33 Å and 8 La at 3.70 Å", "La2": "3 Cu (2 at 3.07 and 1 at 3.15 Å), 2 Sb at 3.50 Å and 7 La at 3.65 to 3.88 Å", "Cu": "8 La (4 at 3.07, 2 at 3.15 and 2 at 3.27 Å) and 1 Cu at 3.18 Å", "Sb": "10 La (2 at 3.33 and 8 at 3.50 Å)"}, "lowest_mixture_of_other_formulas": [{"formula": "La2Cu", "space_group": "Pnma", "share_of_atoms": 0.375, "formation_energy_eV_per_atom": -0.115, "structure_is_by_analogy": true}, {"formula": "La2Sb", "space_group": "I4/mmm", "share_of_atoms": 0.375, "formation_energy_eV_per_atom": -1.083, "structure_is_from": "the Materials Project"}, {"formula": "LaCu", "space_group": "Pnma", "share_of_atoms": 0.25, "formation_energy_eV_per_atom": -0.162, "structure_is_from": "the Materials Project"}], "energy_above_that_mixture_meV_per_atom": 44}, "structure": {"cell": {"a": 8.401, "c": 13.328}, "sites": [["La", "4c", 0, 0, 0], ["La", "16l", 0.1536, 0.6536, 0.1413], ["Cu", "8h", 0.3661, 0.8661, 0], ["Sb", "4a", 0, 0, 0.25]], "relaxed_in": "r²SCAN", "before_relaxation": {"source": "a calculated one from the Alexandria database", "space_group": "I4/mcm", "cell": {"a": 8.374, "c": 13.383}, "sites": [["La", "4c", 0, 0, 0], ["La", "16l", 0.154, 0.654, 0.1426], ["Cu", "8h", 0.3671, 0.8671, 0], ["Sb", "4a", 0, 0, 0.25]]}}, "notes_on_the_results": {"notes": ["The magnetic order is undecided, since a rougher run with opposed spins, which are slight within the atomic spheres, ended near or below parallel spins and wasn't followed up. DFT often gives a metal weak moments that the real one lacks, so this one's may not be real.", "Its states at the Fermi level have no value with spin–orbit coupling, since the ground state and the further runs with it and without it don't all have the same net moment, which may or may not be the coupling's doing."]}, "run_times": {"relaxation_and_ground_state": ["The learned potential PET-MAD, first guess at the structure, which DFT may not use (16 atoms): 10 s on 4 vCPUs (Intel Xeon).", "r²SCAN single point, 6 runs (16 atoms): from 18 s (75 k-points, light settings) to 90 s (72 k-points, spin-polarised, light settings) on 4 vCPUs (Intel Xeon), summing to 5.4 min.", "r²SCAN single point, 9 runs (spin-polarised): from 29 s (32 atoms, 36 k-points, light settings) to 2.7 min (16 atoms, 75 k-points, light settings) on 16 vCPUs, summing to 11 min.", "r²SCAN relaxation (16 atoms, 5×5×5 k-mesh, spin-polarised, 7 steps): 2.4 min on 16 vCPUs (Intel Xeon).", "r²SCAN single point with band energies (16 atoms, 200 k-points, bands at 61 k-points, spin-polarised): 70 s on 16 vCPUs (Intel Xeon).", "r²SCAN single point with density of states (16 atoms, 75 k-points, 600-point k-mesh for the density of states, spin-polarised): 52 s on 16 vCPUs (Intel Xeon).", "r²SCAN+SOC single point with density of states (16 atoms, 75 k-points, 600-point k-mesh for the density of states): 5.2 min on 16 vCPUs (Intel Xeon).", "Together these used 6.0 vCPU-hours."]}}